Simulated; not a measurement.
{"formula": "BaZn(CO3)F2", "space_group": "P6_3/m", "property": "point defect", "of": {"defect": "K on Ba's site"}, "method": {"name": "r²SCAN supercell at one k-point, searched from several starting structures in PBEsol, relaxed in VASP, given its energies by single points in our DFT code, corrected for its size, and set against HSE06's band edges", "program": "VASP 6.6.1 for the supercells' structures, with our DFT code for their energies, our DFT code for the band edges and the permittivity, and pydefect 0.10.1 for the correction", "known_error": "Twenty-four acceptors' levels were 0.26 eV from measured ones on average, and mostly too deep, and localised holes were up to 0.8 eV too deep; formation energies were 0.5 eV off for Schottky and Frenkel pairs, nearly all in halides, and a like calculation of neutral oxygen vacancies was 0.8 eV off. All those tests but the oxygen vacancies' had VASP's energies for the supercells, and not our DFT code's. The cells weren't relaxed again in our DFT code, which would usually change the energies only slightly."}, "notes": ["Charges from +1 to −1 were calculated, in a supercell of 64 atoms whose images lie 9.7 Å apart. There, at one mean-value k-point, away from Γ, VASP relaxed eight defect structures with PBEsol, and then, with r²SCAN, the best at each charge that the defect held. A relaxation stops, often at its first step in the second functional, once it is predicted to gain under 4 meV more in the first or 8 meV in the second, and that gain is counted. One that runs out of steps may have up to 50 meV left. The size correction (after Kumagai and Oba) uses a static permittivity of 7.8 to 11.6 by axis.", "The remaining notes are on the crystal's structure and ground state.", "The gap in r²SCAN is typically 20 to 30% too narrow, by our tests."], "caution": "Some of these results are doubtful; see the notes after them.", "structure": {"cell": {"a": 4.853, "c": 9.812}, "sites": [["Ba", "2b", 0, 0, 0], ["Zn", "2c", "1/3", "2/3", 0.25], ["C", "2d", "2/3", "1/3", 0.25], ["O", "6h", 0.3777, 0.1036, 0.25], ["F", "4f", "1/3", "2/3", 0.0456]], "relaxed_in": "r²SCAN", "starting_structure": "a measured one from the Crystallography Open Database"}, "values": {"host_band_gap_eV": 7.14, "stable_charges": [0, -1], "further_charges_may_be_stable": true, "transition_levels": [{"charges": "0/-1", "above_valence_band_eV": 1.42, "below_conduction_band_eV": 5.72, "kind": "hole localised at the defect"}], "formation_energy_with_fermi_level_at_valence_band_top_eV": {"0": 1.67, "-1": 3.09}, "formation_energy_with_fermi_level_in_mid_gap_eV": -0.48, "growth_for_these_energies": {"favours_the_defect": "most", "chemical_potentials_from_elements_at_0_K_eV": {"K": -3.34, "Ba": -7.22}, "in_equilibrium_with": ["O₂ gas at 1000 K and 1 bar", "solid CO₂ from the Materials Project", "solid KZnF₃ from the Materials Project", "solid KZn(CO₃)F"]}, "unpaired_electrons": {"0": 1, "-1": 0}}, "ground_state": {"method": "r²SCAN", "program": "our DFT code", "energy_above_hull_meV_per_atom": 0, "magnetic_order": "none"}, "notes_on_the_results": {"notes": ["Aligned by the mean electrostatic potential, HSE06's valence-band top lies 0.99 eV below r²SCAN's, and its conduction-band bottom 0.40 eV above r²SCAN's, whose gap is 5.76 eV with the supercell's settings. Unless it is said below, a deep level stays put while those edges move, so its depth changes by that edge's shift.", "The formation energies and levels are from single points in our DFT code with r²SCAN, at the same k-point, on the structures that VASP relaxed: the perfect cell's and the defect's at a charge of −1, and also as the trapped hole distorts it. The elements' energies are our DFT code's too, as the chemical potentials are. The structures, the spins, the orbitals that decide which states count and the relaxation that follows a capture are VASP's. So are r²SCAN's own gap and band edges above, and the energy by which the perfect crystal traps a carrier, which therefore compares only roughly with the energies here.", "At the level (0/−1) the hole is localised on and around one O (one with 1 Ba, 1 C, 1 K and 1 Zn neighbours). Its energy is taken from the orbital that it empties, in the distorted cell with that orbital filled, since r²SCAN would spread it out, and moves with the valence-band top from r²SCAN to HSE06. In our tests holes that spread this far over their neighbours came out 0.2 to 0.3 eV too deep in a cell of the usual size. It isn't known whether the defect can turn positive, since no starting structure put a second hole into the first one's distortion.", "At a charge of −1, it has 6 F at 2.94 Å and 6 O at 2.99 Å, where Ba had 6 F at 2.84 Å and 6 O at 2.95 Å. At a charge of 0 the defect has the localised hole. 37% of its orbital is on one O, with 42% in all on two more O and 6% on one Zn nearby. The first O's bond to C, of 1.28 Å, hardly changes, its bond to Zn, of 2.00 Å, lengthens by 0.12 Å, its bond to Ba, of 2.92 Å, lengthens by 0.14 Å, and its bond to K, of 2.99 Å, lengthens by 0.04 Å.", "The following capture's numbers are only for information, and aren't settled, since the carrier is loosely trapped, and in GaN such a one's emission came out 0.8 eV too low. At a charge of 0 the defect can capture an electron from the conduction-band bottom, which frees 5.72 eV. The atoms then move, by 3.1 amu^½ Å in mass-weighted distance, and give 1.11 eV to phonons, so the emission peaks at 4.61 eV. Of that relaxation, 0.48 eV is the correction for the cell's size, mostly for the ions' polarisation beyond it. The motion and its forces are only those within the cell. By the forces that set off that motion, the phonons' mean energy is 64 meV, and so the Huang–Rhys factor is 17. That makes the band 0.63 eV wide at half its height in the cold, and 0.68 eV at 300 K. The two states' parabolas cross 4.8 eV up, which is the classical barrier to capture without light. Any error in HSE06's gap passes into these energies.", "By this method a hole also traps itself in the perfect crystal, by 1.04 eV, so no more than the rest of its depth binds it to the defect.", "F₂ and O₂ are taken as no richer than at 1000 K and 1 bar, and all else is at 0 K. With the Fermi level less than 4.05 eV below the conduction-band bottom its energy is below zero, so it would form until it had pushed the Fermi level back.", "Only the nearest neighbours are listed, so longer bonds may be left out. HSE06 often makes so wide a gap too narrow, by a few tenths of an eV or, in the widest, by over 2 eV, so levels may lie further from one edge or both than is given, and one just inside the true gap may be missed. The edges' error also passes into the formation energies of charged states, and of those with a shallow or localised carrier."]}, "run_times": {"this_property": ["Our DFT code, r²SCAN single point, 4 runs: from 8 s (16 atoms, 75 k-points) to 35 s (64 atoms, 1 k-point, charged cell) on 4 vCPUs, summing to 1.8 min.", "Our DFT code, HSE06 single point with band energies (16 atoms, 32 k-points, bands at 1 k-point): 26 s on 16 vCPUs (AMD EPYC).", "Our DFT code, r²SCAN single point with band energies, 2 runs (16 atoms, 108 k-points): 12 s (bands at 4 k-points) and 23 s (bands at 14 k-points) on 4 vCPUs.", "Our DFT code, r²SCAN DFPT Γ-point phonons, permittivity and Born charges with their ground state (16 atoms, 75 k-points, further k-points of its own for the field's response): 21 s on 16 vCPUs (AMD EPYC).", "pydefect, finite-size charge corrections, 15 runs: 2 to 4 s each on 4 vCPUs (AMD EPYC), summing to 36 s.", "Its runs, timed or not, include those on the perfect crystal, and any on an element, but not those behind its hull of competing phases."]}}